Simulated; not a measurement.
{"series": "Ne through sheets with two chalcogen vacancies, one in each face and as close as they can be", "what_changes": "the sheet", "about": "These values are gathered from the members' own records, and the series may have further members that aren't given here. A pair of members is compared in the methods that have both. The methods disagree on it if two put it in opposite orders, each by more than any stated margin, and it's otherwise too close to tell if one is within that margin. Signs are counted likewise. A percentage is null where the mean size is within the margin. Agreement between methods doesn't show that they're right.", "quantities": [{"quantity": "the highest saddle on the lowest way through that was found, over the free gas and the empty sheet (negative where it's no barrier to a molecule that comes from the gas), in eV", "methods_and_checks": ["Plane-wave PAW DFT in VASP 6.6.1, on a neutral, free-standing sheet. r²SCAN+rVV10 (in TaS₂ and NbS₂, rev-vdW-DF2) relaxed the minima and paths, which the learned potential PET-MAD-S 1.6 proposed, and the other functionals are single points at its structures. Energies are static, with no zero-point terms. This kind missed four of its five marks against measurements, in r²SCAN+rVV10, one of them only for want of two rates. The barriers out of bilayer silica's cage for Ar, Kr and Xe are 1% under, 11% over and 22% over those that we infer from release temperatures on Ru (Zhong et al., Adv. Funct. Mater. 29, 1806583), so their rise from Ar to Xe is 57% too steep. Ten wells on graphene are 19% deeper in all than values scaled from graphite's, and neon's twice as deep. Three wells' heights are within 4%. Of twelve measured limits on rates through perfect sheets, ten are met, and for two we have no rate. We found no measured barrier for a known vacancy, boundary or hole, so those are unchecked. The search can miss a lower path or minimum. Eight random cases were searched again, harder and from another seed: seven gave the same within 2 meV, and one a top 16% higher. In cells 1.8 times as large, three cases on graphene and h-BN had tops and wells within 7%. The other functionals are at the main one's lattice constant, so part of their spread is strain. In graphene and h-BN, RPBE gains about 0.8 eV for each Å by which the sheet's bonds lengthen in all, which can be most of a low barrier, and rev-vdW-DF2 a third of that. On the chalcogenides that turns the relaxations' noise into up to 0.01 eV, or all of helium's well. "], "members": [{"member": "monolayer 1H-MoS₂", "note": "In r²SCAN+rVV10 the cell's moment at the top isn't that of the empty sheet and the free gas, so the top and any rate assume that the spin changes freely on the way.", "r²SCAN+rVV10": 6.04, "HSE06+D3(BJ)": 5.49, "rev-vdW-DF2": 6.68, "RPBE+D3(0)": 6.87}, {"member": "monolayer 1H-WSe₂", "r²SCAN+rVV10": 4.75, "HSE06+D3(BJ)": 4.69, "rev-vdW-DF2": 4.9, "RPBE+D3(0)": 5.35}, {"member": "monolayer 1H-WS₂", "r²SCAN+rVV10": 6.67, "HSE06+D3(BJ)": 6.61, "rev-vdW-DF2": 6.77, "RPBE+D3(0)": 7.19}], "agreement": {"margin": 0.05, "all methods": {"on_each_member's_sign": {"agree": 3, "disagree": 0}, "on_each_pair's_order": {"agree": 3, "disagree": 0}}, "HSE06+D3(BJ) against r²SCAN+rVV10": {"on_each_member's_sign": {"agree": 3, "disagree": 0}, "on_each_pair's_order": {"agree": 3, "disagree": 0}, "mean_difference": -0.223, "mean_absolute_difference_as_percent_of_the_mean_size": 3.8, "mean_absolute_difference_in_changes_between_members_as_percent_of_their_mean_size": 25.5}, "rev-vdW-DF2 against r²SCAN+rVV10": {"on_each_member's_sign": {"agree": 3, "disagree": 0}, "on_each_pair's_order": {"agree": 3, "disagree": 0}, "mean_difference": 0.297, "mean_absolute_difference_as_percent_of_the_mean_size": 5.1, "mean_absolute_difference_in_changes_between_members_as_percent_of_their_mean_size": 28.1}, "RPBE+D3(0) against r²SCAN+rVV10": {"on_each_member's_sign": {"agree": 3, "disagree": 0}, "on_each_pair's_order": {"agree": 3, "disagree": 0}, "mean_difference": 0.65, "mean_absolute_difference_as_percent_of_the_mean_size": 11.2, "mean_absolute_difference_in_changes_between_members_as_percent_of_their_mean_size": 16.1}}}, {"quantity": "the lowest unbonded minimum that was found at the opening before any hump of the way through, from above, over the free gas and the empty sheet (negative where it binds), in eV", "methods_and_checks": ["Plane-wave PAW DFT in VASP 6.6.1, on a neutral, free-standing sheet. r²SCAN+rVV10 (in TaS₂ and NbS₂, rev-vdW-DF2) relaxed the minima and paths, which the learned potential PET-MAD-S 1.6 proposed, and the other functionals are single points at its structures. Energies are static, with no zero-point terms. This kind missed four of its five marks against measurements, in r²SCAN+rVV10, one of them only for want of two rates. The barriers out of bilayer silica's cage for Ar, Kr and Xe are 1% under, 11% over and 22% over those that we infer from release temperatures on Ru (Zhong et al., Adv. Funct. Mater. 29, 1806583), so their rise from Ar to Xe is 57% too steep. Ten wells on graphene are 19% deeper in all than values scaled from graphite's, and neon's twice as deep. Three wells' heights are within 4%. Of twelve measured limits on rates through perfect sheets, ten are met, and for two we have no rate. We found no measured barrier for a known vacancy, boundary or hole, so those are unchecked. The search can miss a lower path or minimum. Eight random cases were searched again, harder and from another seed: seven gave the same within 2 meV, and one a top 16% higher. In cells 1.8 times as large, three cases on graphene and h-BN had tops and wells within 7%. The other functionals are at the main one's lattice constant, so part of their spread is strain. In graphene and h-BN, RPBE gains about 0.8 eV for each Å by which the sheet's bonds lengthen in all, which can be most of a low barrier, and rev-vdW-DF2 a third of that. On the chalcogenides that turns the relaxations' noise into up to 0.01 eV, or all of helium's well. "], "members": [{"member": "monolayer 1H-MoS₂", "r²SCAN+rVV10": -0.085, "HSE06+D3(BJ)": -0.064, "rev-vdW-DF2": -0.052, "RPBE+D3(0)": -0.052}, {"member": "monolayer 1H-WSe₂", "r²SCAN+rVV10": -0.086, "HSE06+D3(BJ)": -0.054, "rev-vdW-DF2": -0.06, "RPBE+D3(0)": -0.069}, {"member": "monolayer 1H-WS₂", "r²SCAN+rVV10": -0.085, "HSE06+D3(BJ)": -0.053, "rev-vdW-DF2": -0.057, "RPBE+D3(0)": -0.063}], "agreement": {"margin": 0.02, "all methods": {"on_each_member's_sign": {"agree": 3, "disagree": 0}, "on_each_pair's_order": {"agree": 0, "disagree": 0, "too_close_to_tell": 3}}, "HSE06+D3(BJ) against r²SCAN+rVV10": {"on_each_member's_sign": {"agree": 3, "disagree": 0}, "on_each_pair's_order": {"agree": 0, "disagree": 0, "too_close_to_tell": 3}, "mean_difference": 0.0283, "mean_absolute_difference_as_percent_of_the_mean_size": 33.2, "mean_absolute_difference_in_changes_between_members_as_percent_of_their_mean_size": null}, "rev-vdW-DF2 against r²SCAN+rVV10": {"on_each_member's_sign": {"agree": 3, "disagree": 0}, "on_each_pair's_order": {"agree": 0, "disagree": 0, "too_close_to_tell": 3}, "mean_difference": 0.029, "mean_absolute_difference_as_percent_of_the_mean_size": 34.0, "mean_absolute_difference_in_changes_between_members_as_percent_of_their_mean_size": null}, "RPBE+D3(0) against r²SCAN+rVV10": {"on_each_member's_sign": {"agree": 3, "disagree": 0}, "on_each_pair's_order": {"agree": 0, "disagree": 0, "too_close_to_tell": 3}, "mean_difference": 0.024, "mean_absolute_difference_as_percent_of_the_mean_size": 28.1, "mean_absolute_difference_in_changes_between_members_as_percent_of_their_mean_size": null}}}]}